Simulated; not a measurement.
{"formula": "FeNi2Pd5", "space_group": "Pbam", "property": "plasma frequency and Fermi velocity", "method": {"name": "r²SCAN", "program": "The DFT code and BoltzTraP2 26.3.1", "known_error": "In our tests on 28 metals, its plasma frequencies missed the measured ones by 13% in the median and were mostly too high, most of all in the magnets Fe and FeSn, at 1.7 and 2.6 times the measured."}, "notes": ["BoltzTraP2 interpolated the bands from 2771 irreducible k-points. The sums over the Fermi surface are at 300 K, without spin–orbit coupling. The plasma frequency is Drude's, unscreened. All electrons are taken to have one mean free path λ, which isn't calculated. Correlations that make electrons heavier are left out.", "These are the figures of the magnetic order that is given, and can change much with that order.", "The remaining notes are on the crystal's structure and ground state.", "r²SCAN puts the magnetic metals Cr, Fe and Co too low in energy beside many of their compounds, so one that has been made can seem unstable, most of all where that element is among its competing phases.", "r²SCAN can give a metal moments that are too large, or that the real one lacks, and can choose the wrong order."], "structure": {"cell": {"a": 5.333, "b": 10.682, "c": 3.837}, "sites": [["Fe", "2a", 0, 0, 0], ["Ni", "4h", 0.2369, 0.375, 0.5], ["Pd", "2c", 0, 0.5, 0], ["Pd", "4g", 0.0275, 0.7574, 0], ["Pd", "4h", 0.2292, 0.1183, 0.5]], "relaxed_in": "r²SCAN", "starting_structure": "a calculated one from the Alexandria database"}, "values": {"plasma_frequency_eV": 4.83, "rms_fermi_velocity_1e5_m_per_s": 4.49, "resistivity_times_mean_free_path_1e-16_ohm_m2": 13.0, "lowest_plasma_frequency_eV": 4.4, "highest_plasma_frequency_eV": 5.37, "resistivity_times_mean_free_path_along_best_axis_1e-16_ohm_m2": 9.55, "resistivity_times_mean_free_path_along_worst_axis_1e-16_ohm_m2": 16.8, "spin_polarisation_of_current_percent": 61}, "ground_state": {"method": "r²SCAN", "program": "dft", "energy_above_hull_meV_per_atom": 44, "magnetic_order": "ferromagnetic"}, "notes_on_the_results": {"notes": ["The plasma frequency is 5.37 eV along a, 4.66 along b and 4.40 along c, with a root mean square of 4.83.", "The resistivity times λ is 9.55 × 10⁻¹⁶ Ω m² along a, 15.0 along c and 16.8 along b, with a harmonic mean of 13.0.", "The mean plasma frequency is 4.34 eV for the majority spin and 2.12 eV for the minority spin, which add in squares. In these sums the two spins have 0.11 and 0.49 states per eV and atom, with root-mean-square velocities of 9.38 and 2.18 × 10⁵ m/s. With one relaxation time, the current's spin polarisation is 61%, in favour of the majority spin."]}, "run_times": {"this_property": ["r²SCAN single point with band energies, 29 runs (16 atoms, 420 k-points, spin-polarised): from 45 s (bands at 207 k-points) to 4.3 min (bands at 231 k-points) on 16 vCPUs, summing to 49 min.", "BoltzTraP2, band interpolation and Boltzmann transport, 5 runs (16 atoms): from 34 s (24 bands, 70 irreducible k-points) to 87 s (26 bands, 2,771 irreducible k-points) on 4 vCPUs (AMD EPYC), summing to 4.1 min.", "Together these used 13 vCPU-hours."]}}